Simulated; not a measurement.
{"property": "formation energy and charge levels of a defect in a 2D semiconductor or insulator", "host": "monolayer ZrS₂ (1T)", "formula": "ZrS2", "defect": "an adatom of Ti", "symbol": "Ti_ad", "series": ["Adatoms on monolayer ZrS₂, with what is put in changing", "Monolayers with Ti as an adatom, with the host changing"], "method": "Plane-wave PAW DFT in our DFT code, on a free-standing monolayer that repeats only in its plane, with no symmetry and no vibrations. r²SCAN+rVV10 made 94 rough relaxations in a cell of 36 sites at one k-point, from different sites, remade bonds, random moves and net spins, and from the lowest neutral shapes among 120 relaxations in the learned potential PET-MAD and in another. r²SCAN+rVV10 relaxed the lowest few at each charge in the main cell of 108 sites at Γ, and HSE06, which has no dispersion here, relaxed the lowest few of those, and each charge's shape at the next. r²SCAN+rVV10 also tried HSE06's lowest. rev-vdW-DF2 relaxed only r²SCAN+rVV10's lowest, or failing that HSE06's. Each of these three functionals has its own lattice, which is held. Forces were brought under 0.025 eV/Å. The charges from −2 to +2 were tried. The screened hybrid is a single point on HSE06's structure. It is r²SCAN with a share of exact exchange that follows the sheet's calculated screening, from 9% at short range to 100% at long range. Spin–orbit coupling is only in the values that name it, which are single points with any moment along the normal. Each listed charge's lowest state in the main cell was tested by our DFT code's search for lower electronic states. A charged cell is corrected to a lone defect by our own form of the dielectric-slab correction (after Komsa and others, Phys. Rev. X 4, 031044), with r²SCAN+rVV10's static polarisabilities and the far atoms' potentials.", "lab_check_and_known_error": "This kind missed its lab check for levels, sites and ionisation energies, and passed it for the type of doping. The levels were measured by tunnelling in Mo and W dichalcogenides on substrates, while these sheets are free, and are themselves uncertain by 0.1 to 0.35 eV. With spin–orbit shifts added, HSE06's one-electron levels missed 21 measured depths by 0.30 eV on average (14% of the gap, against a mark of 10%), mostly by being shallower, and ordered 87% of clearly different pairs rightly. Its charge transition levels missed 12 by 0.29 eV (15%), the screened hybrid's by 0.27 (14%), and both ordered only 55% rightly. HSE06 had the measured type of doping in 24 of 26 cases, and the site, shape or spin in 10 of 14, some of them measured on thicker crystals, and two hosts' ionisation energies missed by 3% on average. Before doubtful measurements were set aside those were 25 of 29, 10 of 15 and, for three hosts, 6%. No formation energy was checked against a measurement. In r²SCAN+rVV10, and mostly in Mo and W dichalcogenides, a cell about twice as large moved formation energies and levels by 0.02 eV on average (under 1% of the mean energy or gap), though a shallow carrier's can move by 0.2. In that functional VASP repeated 49 formation energies to 0.02 eV on average (0.7% of their mean size), and 99 levels to under 0.01 eV (0.3% of the gap). In 59 cases from across this kind, a search with three times the starts found an HSE06 state that was over 0.1 eV lower (4% of a typical gap) at 10 of 195 charges, by up to 0.85 eV, though at none in a Mo or W dichalcogenide.", "definitions": "A defect counts as named while its guests stay near their sites and no other atom leaves its own by most of a bond. Other defects of the same atoms, such as swaps, weren't searched in full. Charge transition levels are thermodynamic, between the lowest shapes and spins found at each charge, and include the weakly screened energy of charging a sheet in vacuum. Of the band gaps, only the screened hybrid's and G₀W₀'s have that energy too, so a level just beyond another method's edge (a negative depth) can be inside a free sheet's gap. The screened hybrid's depths can be a few tenths of an eV too large, as its gap is mostly wider than G₀W₀'s and lacks spin–orbit coupling. A substrate or a dielectric would narrow the gap, and make donors and acceptors shallower. A carrier spreads over the cell if its mean weight on the outer half of the atoms is over 60% of that on all. A charge that is only such a carrier isn't counted, and a method that doesn't hold a charge has no value for its levels. A defect that is positive at mid-gap acts as a donor, and one that is negative as an acceptor, while a neutral one may still be a deep trap. There two charges are given where a level lies within 0.1 eV, and a neutral defect's spread carrier counts as given up. The screening length is 2π times the in-plane polarisability. One-electron levels are Kohn–Sham eigenvalues above that method's valence band, aligned by the far atoms with no charge correction. They're among the ten bands on either side of the last filled one, less those that spread over the cell. Without spin or spin–orbit coupling each holds two electrons. HSE06's solid reservoirs have r²SCAN+rVV10's cells, which are scaled to its own minimum unless they hold layers, chains or molecules. In a limit that is rich in one of the host's elements, the monolayer sets the other's, and no further compound is considered. A method in which the monolayer is unstable against its elements has no such limits. Heights count from the bent sheet, and nearest atoms are in Å from the defect's middle, with z along the normal. Moments are Hirshfeld's. A small v is a vacancy.", "notes": ["The charge +3 wasn't tried, and may be stable too.", "In HSE06 the charge -1 is stable over less than 0.15 eV, which is within the method's error."], "host_values": {"lattice_constants_Å": {"HSE06": [3.678], "r²SCAN+rVV10": [3.678], "rev-vdW-DF2": [3.664]}, "bonds_in_HSE06_Å": {"Zr–S": [2.56]}, "band_gap_eV": {"HSE06": 2.05, "screened hybrid": 2.86, "r²SCAN+rVV10": 1.54, "rev-vdW-DF2": 1.14, "r²SCAN+rVV10 with spin–orbit coupling": 1.49, "G₀W₀ from r²SCAN, on HSE06's structure": 2.77}, "valence_band_from_the_vacuum_eV": {"HSE06": -7.11, "screened hybrid": -7.51, "r²SCAN+rVV10": -6.8, "rev-vdW-DF2": -6.59, "r²SCAN+rVV10 with spin–orbit coupling": -6.76}, "static_screening_length_in_r²SCAN+rVV10_Å": 122.3, "carriers_trapped_by_the_perfect_sheet": {"about": "In the same cells and methods, the sheet with no defect was searched for a pair of holes or of electrons that traps itself, from joined atoms and broken bonds, and in HSE06 for a single carrier, from a few distortions. A positive depth means that they are lower trapped than in the band, and a negative one that the state is metastable. No barrier to trapping was calculated, and none of this was checked against a measurement.", "states": [{"carriers": "two holes", "structure_in_HSE06": "Of the host's atoms, these have drawn together: S–S from 3.68 to 2.08 Å. Of the host's atoms, these have drawn apart: S–Zr from 2.56 to 3.67 Å (×2). The sheet bends by 0.3 Å across the cell.", "transition": "(+2/0)", "above_the_valence_band_eV": {"HSE06": -0.04, "screened hybrid": 0.24, "r²SCAN+rVV10": -0.44}}]}, "formation_energy_eV_per_formula_unit": {"HSE06": -5.29, "r²SCAN+rVV10": -5.19, "rev-vdW-DF2": -4.7}}, "formation_energy_when_neutral_eV": {"from hcp Ti": {"HSE06": 0.1, "r²SCAN+rVV10": 0.18, "rev-vdW-DF2": 0.12}}, "energy_released_as_the_free_neutral_atom_joins_the_sheet_eV": {"HSE06": 3.99, "r²SCAN+rVV10": 4.7, "rev-vdW-DF2": 5.28}, "charge_with_the_Fermi_level_at_mid_gap": {"HSE06": "+2", "screened hybrid": "+2 or +1", "r²SCAN+rVV10": "+1", "rev-vdW-DF2": "+1"}, "charges_stable_within_the_gap": {"HSE06": [2, 1, 0, -1], "screened hybrid": [2, 1, 0, -1, -2]}, "charge_transition_levels": [{"transition": "(+2/+1)", "from_the_vacuum_eV": {"HSE06": -5.98, "screened hybrid": -6.09, "r²SCAN+rVV10": -6.15, "rev-vdW-DF2": -6.24, "r²SCAN+rVV10 with spin–orbit coupling": -6.15}, "above_the_valence_band_eV": {"HSE06": 1.13, "screened hybrid": 1.41, "r²SCAN+rVV10": 0.65, "rev-vdW-DF2": 0.35, "r²SCAN+rVV10 with spin–orbit coupling": 0.61}, "below_the_conduction_band_eV": {"HSE06": 0.92, "screened hybrid": 1.45, "r²SCAN+rVV10": 0.88, "rev-vdW-DF2": 0.79, "r²SCAN+rVV10 with spin–orbit coupling": 0.88}}, {"transition": "(+1/0)", "from_the_vacuum_eV": {"HSE06": -5.46, "screened hybrid": -5.49, "r²SCAN+rVV10": -5.56, "rev-vdW-DF2": -5.78, "r²SCAN+rVV10 with spin–orbit coupling": -5.56}, "above_the_valence_band_eV": {"HSE06": 1.64, "screened hybrid": 2.02, "r²SCAN+rVV10": 1.24, "rev-vdW-DF2": 0.81, "r²SCAN+rVV10 with spin–orbit coupling": 1.19}, "below_the_conduction_band_eV": {"HSE06": 0.41, "screened hybrid": 0.84, "r²SCAN+rVV10": 0.3, "rev-vdW-DF2": 0.33, "r²SCAN+rVV10 with spin–orbit coupling": 0.3}}, {"transition": "(0/-1)", "from_the_vacuum_eV": {"HSE06": -5.17, "screened hybrid": -5.2, "r²SCAN+rVV10": -5.26, "rev-vdW-DF2": -5.51, "r²SCAN+rVV10 with spin–orbit coupling": -5.26}, "above_the_valence_band_eV": {"HSE06": 1.93, "screened hybrid": 2.31, "r²SCAN+rVV10": 1.54, "rev-vdW-DF2": 1.08, "r²SCAN+rVV10 with spin–orbit coupling": 1.5}, "below_the_conduction_band_eV": {"HSE06": 0.12, "screened hybrid": 0.55, "r²SCAN+rVV10": 0.0, "rev-vdW-DF2": 0.06, "r²SCAN+rVV10 with spin–orbit coupling": 0.0}}, {"transition": "(-1/-2)", "from_the_vacuum_eV": {"HSE06": -4.89, "screened hybrid": -4.93, "r²SCAN+rVV10": -4.98, "rev-vdW-DF2": -5.18, "r²SCAN+rVV10 with spin–orbit coupling": -4.98}, "above_the_valence_band_eV": {"HSE06": 2.22, "screened hybrid": 2.58, "r²SCAN+rVV10": 1.82, "rev-vdW-DF2": 1.41, "r²SCAN+rVV10 with spin–orbit coupling": 1.77}, "below_the_conduction_band_eV": {"HSE06": -0.16, "screened hybrid": 0.28, "r²SCAN+rVV10": -0.28, "rev-vdW-DF2": -0.28, "r²SCAN+rVV10 with spin–orbit coupling": -0.28}}], "agreement_of_the_methods": "HSE06, r²SCAN+rVV10 and rev-vdW-DF2 agree on the sign of the formation energy from the elements, and span 0.08 eV, or 44% of the largest. HSE06, screened hybrid, r²SCAN+rVV10 and rev-vdW-DF2 disagree on its charge at mid-gap, though a level lies close to there. From the vacuum, the 4 functionals' (+2/+1) levels span 0.26 eV, or 13% of HSE06's gap. From the vacuum, the 4 functionals' (+1/0) levels span 0.32 eV, or 16% of HSE06's gap. From the vacuum, the 4 functionals' (0/-1) levels span 0.34 eV, or 17% of HSE06's gap. From the vacuum, the 4 functionals' (-1/-2) levels span 0.29 eV, or 14% of HSE06's gap.", "states": [{"charge": 2, "method": "HSE06", "net_spin_μB": 2, "structure": "One Ti lies 1.17 Å beyond the sheet's outer plane of atoms, in line with a site of S on the sheet's far side along the normal, with 3 S at 2.39 Å and 3 Zr at 3.40 and 3.54 (×2) Å.", "largest_moments_μB": ["Ti 1.63", "S 0.06", "S 0.06", "Zr 0.06"], "Bader_charges_e": ["Ti +1.47"], "one_electron_levels_in_the_gap_eV": {"HSE06": ["0.25: up, filled, 71% on Ti, 26% on S", "0.67: up, filled, 56% on Ti, 35% on S, 9% on Zr"], "r²SCAN+rVV10 with spin–orbit coupling": ["0.53: filled", "0.86: filled", "1.32: empty"]}, "charge_correction_eV": 2.07, "nearest_atoms": ["Ti 0.00 0.00 2.50", "S 0.07 -2.10 1.38", "S -1.79 1.10 1.37", "S 1.83 1.05 1.38", "Zr -1.84 -1.07 -0.15", "Zr 0.04 2.21 -0.26", "Zr 1.94 -1.08 -0.25"]}, {"charge": 1, "method": "HSE06", "net_spin_μB": 3, "structure": "One Ti lies 0.95 Å beyond the sheet's outer plane of atoms, in line with a site of S on the sheet's far side along the normal, with 3 S at 2.36 Å and 3 Zr at 3.24 Å.", "largest_moments_μB": ["Ti 1.70", "Zr 0.17", "Zr 0.17", "Zr 0.17", "S 0.08", "S 0.08", "S 0.08"], "Bader_charges_e": ["Ti +1.37"], "one_electron_levels_in_the_gap_eV": {"HSE06": ["0.44: up, filled, 64% on Ti, 28% on S, 9% on Zr", "0.98 (×2): up, filled, 39% on Ti, 36% on S, 25% on Zr"], "r²SCAN+rVV10 with spin–orbit coupling": ["0.58: filled", "0.85 (×2): filled"]}, "charge_correction_eV": 0.58, "nearest_atoms": ["Ti 0.00 0.00 2.37", "S 0.00 -2.18 1.47", "S 1.89 1.09 1.48", "S -1.89 1.09 1.48", "Zr 1.87 -1.08 -0.04", "Zr 0.00 2.16 -0.04", "Zr -1.87 -1.08 -0.05", "S 0.00 0.00 -1.42"], "next_states_found": [{"higher_by_eV": {"HSE06": 0.19}, "net_spin_μB": 1, "structure": "One Ti lies 1.03 Å beyond the sheet's outer plane of atoms, in line with a site of S on the sheet's far side along the normal, with 3 S at 2.33 (×2) and 2.37 Å and 3 Zr at 3.13 and 3.46 (×2) Å."}]}, {"charge": 0, "method": "HSE06", "net_spin_μB": 2, "structure": "One Ti lies 0.90 Å beyond the sheet's outer plane of atoms, in line with a site of S on the sheet's far side along the normal, with 3 S at 2.33 (×2) and 2.35 Å and 3 Zr at 3.11 and 3.19 (×2) Å.", "largest_moments_μB": ["Ti 1.48", "Zr 0.17", "Zr 0.17", "Zr -0.11", "S 0.08", "Zr 0.06"], "Bader_charges_e": ["Ti +1.34"], "one_electron_levels_in_the_gap_eV": {"HSE06": ["0.47: up, filled, 62% on Ti, 27% on S, 11% on Zr", "0.97: up, filled, 36% on S, 36% on Ti, 28% on Zr", "1.00: up, filled, 38% on Ti, 34% on S, 28% on Zr", "1.47: down, filled, 53% on Zr, 36% on S, 11% on Ti", "1.96 (×2): down, empty, 56% on Zr, 40% on S"], "r²SCAN+rVV10 with spin–orbit coupling": ["0.56: filled", "0.84: filled", "0.88: filled", "1.24: filled", "1.40 (×2): empty"]}, "nearest_atoms": ["Ti 0.00 0.00 2.34", "S 1.87 1.13 1.51", "S -0.04 -2.18 1.51", "S -1.90 1.10 1.51", "Zr 1.82 -1.05 0.03", "Zr -0.02 2.15 -0.03", "Zr -1.87 -1.06 -0.03", "S -0.01 0.01 -1.42"], "next_states_found": [{"higher_by_eV": {"HSE06": 0.17}, "net_spin_μB": 0, "structure": "One Ti lies 0.90 Å beyond the sheet's outer plane of atoms, in line with a site of S on the sheet's far side along the normal, with 3 S at 2.33 Å and 3 Zr at 3.19 Å. Its moments are opposed (a broken-symmetry state), so this isn't a true gap between multiplets."}, {"higher_by_eV": {"HSE06": 0.18}, "net_spin_μB": 4, "structure": "One Ti lies 0.93 Å beyond the sheet's outer plane of atoms, in line with a site of S on the sheet's far side along the normal, with 3 S at 2.35 Å and 3 Zr at 3.23 Å."}]}, {"charge": -1, "method": "HSE06", "net_spin_μB": 1, "structure": "One Ti lies 0.86 Å beyond the sheet's outer plane of atoms, in line with a site of S on the sheet's far side along the normal, with 3 S at 2.33 Å and 3 Zr at 3.07 (×2) and 3.14 Å.", "largest_moments_μB": ["Ti 1.17", "Zr 0.18", "Zr -0.11", "Zr -0.11", "Zr -0.11"], "Bader_charges_e": ["Ti +1.29"], "one_electron_levels_in_the_gap_eV": {"HSE06": ["0.61: up, filled, 55% on Ti, 28% on S, 17% on Zr", "0.97: up, filled, 35% on S, 34% on Ti, 31% on Zr", "1.04: up, filled, 37% on Ti, 32% on S, 30% on Zr", "1.39 (×2): down, filled, 51% on Zr, 36% on S, 14% on Ti", "1.92: down, empty, 55% on Zr, 38% on S, 6% on Ti"], "r²SCAN+rVV10 with spin–orbit coupling": ["0.66: filled", "0.82: filled", "0.89: filled", "1.09: filled", "1.17: filled", "1.34: empty"]}, "charge_correction_eV": 0.31, "nearest_atoms": ["Ti 0.00 0.00 2.30", "S 1.89 1.09 1.52", "S -0.04 -2.20 1.53", "S -1.92 1.07 1.53", "Zr 1.77 -1.04 0.02", "Zr -0.01 2.06 0.02", "Zr -1.83 -1.06 -0.02", "S -0.02 -0.01 -1.49"]}, {"charge": -2, "method": "HSE06", "net_spin_μB": 0, "structure": "One Ti lies 0.81 Å beyond the sheet's outer plane of atoms, in line with a site of S on the sheet's far side along the normal, with 3 S at 2.30 Å and 3 Zr at 3.01 Å.", "Bader_charges_e": ["Ti +1.24"], "one_electron_levels_in_the_gap_eV": {"HSE06": ["1.04: filled, 38% on Zr, 33% on S, 29% on Ti", "1.24 (×2): filled, 42% on Zr, 33% on S, 25% on Ti"], "r²SCAN+rVV10 with spin–orbit coupling": ["0.88 (×2): filled", "1.05 (×4): filled"]}, "charge_correction_eV": 1.51, "nearest_atoms": ["Ti 0.00 0.00 2.23", "S 0.00 -2.18 1.52", "S 1.89 1.09 1.52", "S -1.89 1.09 1.52", "Zr 0.00 2.02 0.00", "Zr 1.74 -1.01 0.00", "Zr -1.75 -1.01 0.00", "S 0.00 0.00 -1.58"]}], "lowest_neutral_shapes_of_the_search": [{"method": "r²SCAN+rVV10, roughly, in the small cell", "above_the_lowest_eV": 0.0, "net_spin_μB": 2, "structure": "One Ti lies 0.89 Å beyond the sheet's outer plane of atoms, in line with a site of S on the sheet's far side along the normal, with 3 S at 2.33 Å and 3 Zr at 3.10 and 3.21 (×2) Å."}, {"method": "r²SCAN+rVV10, roughly, in the small cell", "above_the_lowest_eV": 0.2, "net_spin_μB": 0, "structure": "One Ti lies 0.20 Å beyond the sheet's outer plane of atoms, in line with a site of S on the sheet's far side along the normal, with 4 S at 2.29 (×3) and 2.59 Å and 3 Zr at 2.89 Å."}, {"method": "r²SCAN+rVV10, roughly, in the small cell", "above_the_lowest_eV": 0.65, "net_spin_μB": 2, "structure": "One Ti lies 1.12 Å beyond the sheet's outer plane of atoms, in line with a site of Zr along the normal, with 3 S at 2.38 Å and 1 Zr at 2.71 Å."}], "run_times": ["r²SCAN+rVV10 single point in our DFT code (36 atoms): 11 s on 4 vCPUs (AMD EPYC).", "r²SCAN+rVV10 rough relaxations of the search, up to eight in turn, in our DFT code, 20 runs (37 atoms): 52 to 5,183 s each on 4 vCPUs (AMD EPYC, Intel Xeon).", "relaxations with a learned potential, and not DFT (37 atoms): 6 s on one shared H100.", "relaxations with the learned potential PET-MAD, and not DFT (37 atoms): 115 s on 16 vCPUs (AMD EPYC).", "r²SCAN+rVV10 single point in our DFT code, 7 runs (108 to 109 atoms): 29 to 107 s each on 16 vCPUs (AMD EPYC, Intel Xeon).", "r²SCAN+rVV10 relaxation in our DFT code, 13 runs (109 atoms): 48 to 570 s each on 16 vCPUs (AMD EPYC, Intel Xeon).", "HSE06 single point in our DFT code (108 atoms): 15 s on one H200.", "HSE06 relaxation in our DFT code, 11 runs (109 atoms): 13 to 34 s each on one H200.", "HSE06 search for a lower electronic state in our DFT code, 5 runs (109 atoms): 29 to 54 s each on one H200.", "r²SCAN+rVV10 search for a lower electronic state in our DFT code, 6 runs (109 atoms): 135 to 463 s each on 16 vCPUs (AMD EPYC, Intel Xeon).", "screened hybrid single point in our DFT code (108 atoms): 24 s on one H100.", "screened hybrid single point with a search for a lower electronic state in our DFT code, 5 runs (109 atoms): 43 to 123 s each on one H200.", "rev-vdW-DF2 single point in our DFT code (108 atoms): 21 s on 16 vCPUs (AMD EPYC).", "rev-vdW-DF2 relaxation with a search for a lower electronic state in our DFT code, 5 runs (109 atoms): 72 to 548 s each on 16 vCPUs (AMD EPYC, Intel Xeon).", "r²SCAN+rVV10 spin–orbit single point in our DFT code (108 atoms): 16 s on one H200.", "r²SCAN+rVV10 spin–orbit single point with a search for a lower electronic state in our DFT code, 5 runs (109 atoms): 16 to 30 s each on one H200."]}